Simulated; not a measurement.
{"formula": "C6H14S2Te", "space_group": "P-1", "property": "spin–orbit splittings at the band edges", "method": {"name": "r²SCAN with spin–orbit coupling", "program": "dft", "known_error": "In our tests on 11 semiconductors with no atom heavier than tellurium, r²SCAN's split-off energies were typically 5% under the measured ones (in Carrier and Wei, arXiv:cond-mat/0403409), while its gaps are usually too narrow, and its spin splittings have had only one test against measurement (Sakano et al., arXiv:1205.3005)."}, "notes": ["The bands, and so the gap, were made self-consistent with spin–orbit coupling, with no atom moved.", "The crystal has an inversion, which with time reversal keeps every level twofold, so no band's spins are split.", "Coordinates of k are in the reciprocal axes of the conventional cell.", "The remaining notes are on the crystal's structure and ground state.", "In a crystal of molecules, the gap in r²SCAN+rVV10 was typically 35 to 45% narrower than by G₀W₀ in our tests."], "structure": {"cell": {"a": 8.387, "b": 8.541, "c": 8.639, "alpha": 85.19, "beta": 65.39, "gamma": 60.73}, "sites": [["C", "2i", 0.0663, 0.2156, 0.0233], ["C", "2i", 0.1516, 0.7537, 0.4972], ["C", "2i", 0.1976, 0.0477, 0.732], ["C", "2i", 0.2087, 0.1762, 0.8339], ["C", "2i", 0.2467, 0.5821, 0.3764], ["C", "2i", 0.2547, 0.4229, 0.4729], ["H", "2i", -0.0081, 0.7976, 0.5796], ["H", "2i", 0.0891, 0.7212, 0.9625], ["H", "2i", 0.0414, 0.1042, 0.75], ["H", "2i", 0.0742, 0.3088, 0.0953], ["H", "2i", 0.1001, 0.091, 0.0805], ["H", "2i", 0.1025, 0.4622, 0.5724], ["H", "2i", 0.1592, 0.8638, 0.4268], ["H", "2i", 0.1654, 0.6043, 0.2978], ["H", "2i", 0.1747, 0.3032, 0.7806], ["H", "2i", 0.2429, 0.9164, 0.7783], ["H", "2i", 0.2287, 0.729, 0.5796], ["H", "2i", 0.2948, 0.0246, 0.5943], ["H", "2i", 0.3082, 0.3027, 0.3881], ["H", "2i", 0.3539, 0.3875, 0.5367], ["Te", "2i", 0.4991, 0.7405, 0.0399], ["S", "2i", 0.4791, 0.0671, 0.7889], ["S", "2i", 0.4883, 0.4915, 0.7768]], "relaxed_in": "r²SCAN+rVV10", "starting_structure": "a measured one from the Crystallography Open Database"}, "values": {"r²SCAN_gap_without_the_coupling_eV": 2.95, "r²SCAN_gap_with_the_coupling_eV": 2.93, "valence_top_at": "zone-boundary point k = (0.5, 0.5, 0)", "conduction_bottom_at": "zone-boundary point k = (0, 0, 0.5)", "valence_spin_splitting_meV": 0, "valence_spin_splitting_coefficient_α_eV_Å": 0, "conduction_spin_splitting_meV": 0, "conduction_spin_splitting_coefficient_α_eV_Å": 0}, "ground_state": {"method": "r²SCAN+rVV10", "program": "dft", "energy_above_hull_meV_per_atom": 37, "magnetic_order": "none"}, "notes_on_the_results": {"notes": ["Without the coupling, neither edge is a threefold level that lies clear of the other bands, so no split-off energy is given.", "The remaining notes are on the crystal's structure and ground state.", "Its volume ends 6% smaller than in the measured structure from which it began. The calculation leaves out thermal and zero-point expansion."]}, "run_times": {"this_property": ["r²SCAN single point, 2 runs (46 atoms): 6 s (3×3×3 k-mesh) and 13 s (80 k-points) on 16 vCPUs (AMD EPYC).", "r²SCAN single point with band energies, 3 runs (46 atoms, 3×3×3 k-mesh): from 10 s (bands at 30 k-points) to 14 s (bands at 120 k-points) on 16 vCPUs, summing to 37 s.", "r²SCAN+SOC single point with band energies (46 atoms, 3×3×3 k-mesh, with a search for the band edges over many further k-points): 21 s on 16 vCPUs (AMD EPYC).", "Together these used 21 vCPU-minutes."]}}